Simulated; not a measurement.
{"material": "amorphous Ga₀.₉Ta₀.₁O₁.₆ on 4H-SiC", "family": "amorphous insulators on GaN and silicon carbide", "design": {"channel": "4H-SiC", "host": "Ga", "guest": "Ta", "share": 0.1, "nitrogen": 0}, "what": "one cell of amorphous Ga₀.₉Ta₀.₁O₁.₆", "formula": "Ga41Ta5O74", "method": "Quenched from the melt with the learned potential PET-MAD, which also gave the vibrations, and relaxed with its cell in r²SCAN (our DFT code). The gap with vibrations is from one snapshot, so its difference from the gap at rest is noisy. A gap is at Γ. It passes over one filled level for every 20 anions, and up to as many empty ones that are spread over fewer than ten atoms. The optical permittivity is from r²SCAN in VASP.", "check_against_measurements": {"summary": "Barriers for holes were compared with 18 photoemission values from three groups, mostly of simple oxides on GaN. A change of insulator within one group's values was 0.63 eV off, against 1.03 eV for predicting no change, but among the metal oxides alone it was hardly better than predicting no change. Barriers for electrons failed the same check (1.6 eV off, no better than no change), and oxynitrides, the interface's own dipole and the other properties are unchecked.", "properties": {"barrier for holes": {"bar": "missed, with an error in a change of 0.63 eV, where 0.5 was allowed and predicting no change gives 1.03", "least_change_taken_as_resolved": "0.65 eV"}}, "failed": {"barrier for electrons": "an error in a change of 1.63 eV, against a bar of 0.50 and 1.60 for predicting no change"}}, "known_limit": "Against 12 measured cases on GaN and SiC, ten of this method's conduction edges were within about 0.8 eV, as often high as low. MgO's was about 3 eV too low, and that of an oxide of Al and Ti 1.5 eV too high. So a change in the barrier for electrons between insulators was no better than predicting none.", "caveats": ["By our own rule, a cell is partly crystallised if its cations' strongest Bragg peak is over half a perfect crystal's. Glassy ones have 0.15 to 0.4 of it, and some lie between.", "The hybrid's gaps of these glasses can miss those of real films by about 2 eV either way. Silica's is 9.9 eV against a measured 8.9 (Afanas'ev and Stesmans, 2000), and MgO's barriers on GaN are 2.3 eV for holes and 0.1 for electrons, against a measured 1.2 and 2.8 (Supardan and colleagues, 2019)."], "quench_ps": 14.1, "partly_crystallised": false, "density_g_cm3": 5.324, "optical_permittivity_zz": 3.43, "gap_ev": {"r2scan": 2.854, "hse06": 4.02, "dielectric_dependent_pbe0": 5.184, "dielectric_dependent_pbe0_with_vibrations": 4.771}, "cations": {"Ga": {"anions_around": 4.439, "median_bond_angstrom": 1.883}, "Ta": {"anions_around": 5.6, "median_bond_angstrom": 1.971}}, "largest_force_left_ev_angstrom": 0.034, "structure_from_learned_potential": {"lattice_angstrom": [[11.61, 0.0, 0.0], [0.0, 11.61, 0.0], [0.0, 0.0, 11.61]], "sites_fractional": [["Ga", 0.7152, 0.8702, 0.9054], ["O", 0.123, 0.9599, 0.8689], ["Ga", 0.181, 0.4423, 0.6699], ["O", 0.8459, 0.5672, 0.1912], ["O", 0.5954, 0.985, 0.1983], ["O", 0.3569, 0.8087, 0.1708], ["O", 0.6424, 0.4231, 0.1292], ["Ga", 0.4754, 0.7565, 0.5031], ["O", 0.0875, 0.3621, 0.804], ["Ga", 0.8162, 0.7446, 0.1309], ["O", 0.8148, 0.9441, 0.5563], ["Ta", 0.7058, 0.2923, 0.0599], ["O", 0.2554, 0.4666, 0.5231], ["O", 0.9091, 0.7402, 0.9994], ["Ga", 0.5445, 0.5266, 0.4615], ["O", 0.7675, 0.1394, 0.7439], ["O", 0.1286, 0.7841, 0.0522], ["O", 0.7726, 0.1229, 0.0116], ["O", 0.225, 0.1562, 0.8133], ["O", 0.4814, 0.7385, 0.7792], ["O", 0.3701, 0.3906, 0.9874], ["O", 0.0709, 0.5456, 0.0722], ["O", 0.4798, 0.8002, 0.343], ["O", 0.9299, 0.5509, 0.8742], ["O", 0.3291, 0.648, 0.9797], ["Ga", 0.2202, 0.5978, 0.4363], ["Ga", 0.2871, 0.7897, 0.0294], ["O", 0.2301, 0.077, 0.5672], ["Ga", 0.5944, 0.632, 0.7431], ["Ga", 0.0459, 0.8616, 0.1712], ["Ga", 0.3063, 0.9103, 0.2903], ["O", 0.3939, 0.6293, 0.432], ["Ga", 0.3228, 0.9484, 0.5795], ["O", 0.0055, 0.1505, 0.6546], ["O", 0.5226, 0.5251, 0.8384], ["O", 0.0375, 0.3778, 0.1872], ["Ga", 0.0799, 0.2058, 0.7859], ["Ga", 0.9041, 0.8835, 0.6687], ["O", 0.6559, 0.7139, 0.1602], ["O", 0.8586, 0.3571, 0.6761], ["O", 0.1869, 0.1047, 0.0704], ["Ga", 0.2528, 0.046, 0.9237], ["Ga", 0.0802, 0.1104, 0.5165], ["O", 0.4424, 0.2484, 0.1906], ["Ga", 0.4114, 0.3978, 0.2443], ["O", 0.4741, 0.8841, 0.5946], ["O", 0.0578, 0.8981, 0.6314], ["O", 0.6049, 0.1695, 0.3928], ["Ga", 0.0261, 0.1221, 0.0637], ["O", 0.7157, 0.8281, 0.3715], ["Ga", 0.1051, 0.8516, 0.4528], ["O", 0.6316, 0.4026, 0.5411], ["O", 0.1345, 0.701, 0.5168], ["O", 0.9855, 0.158, 0.9101], ["Ga", 0.7679, 0.4598, 0.5967], ["Ga", 0.9822, 0.2743, 0.2925], ["Ga", 0.9795, 0.6431, 0.5481], ["Ga", 0.5424, 0.2848, 0.4795], ["Ga", 0.326, 0.1503, 0.1342], ["Ga", 0.3831, 0.6759, 0.2669], ["O", 0.5878, 0.9416, 0.8487], ["O", 0.2896, 0.8438, 0.6994], ["Ga", 0.1818, 0.3678, 0.4222], ["Ga", 0.9619, 0.442, 0.763], ["Ga", 0.9972, 0.877, 0.9337], ["O", 0.8936, 0.7235, 0.6687], ["O", 0.274, 0.5186, 0.7707], ["O", 0.9846, 0.9671, 0.0653], ["O", 0.1481, 0.8819, 0.2839], ["O", 0.3963, 0.043, 0.721], ["O", 0.7332, 0.5517, 0.7184], ["O", 0.8035, 0.0334, 0.2974], ["O", 0.3705, 0.0526, 0.2559], ["O", 0.0603, 0.7483, 0.8374], ["O", 0.9069, 0.8225, 0.2358], ["O", 0.8469, 0.1913, 0.4778], ["O", 0.4256, 0.2119, 0.5439], ["O", 0.6811, 0.1904, 0.1923], ["O", 0.2787, 0.8739, 0.446], ["Ga", 0.816, 0.5016, 0.3389], ["O", 0.0897, 0.2392, 0.4092], ["Ta", 0.8526, 0.9052, 0.4034], ["Ga", 0.7487, 0.0287, 0.1415], ["Ga", 0.6075, 0.8384, 0.259], ["O", 0.6604, 0.5505, 0.3481], ["O", 0.8443, 0.3634, 0.0155], ["Ta", 0.3744, 0.5215, 0.8926], ["Ta", 0.3306, 0.1943, 0.6721], ["O", 0.4158, 0.2876, 0.7716], ["O", 0.4575, 0.5495, 0.199], ["O", 0.6002, 0.2738, 0.9455], ["O", 0.2032, 0.2881, 0.626], ["O", 0.2558, 0.3833, 0.2695], ["O", 0.8331, 0.3419, 0.3096], ["O", 0.2306, 0.6277, 0.2732], ["O", 0.5638, 0.6407, 0.5749], ["O", 0.9506, 0.1624, 0.1902], ["Ga", 0.042, 0.6523, 0.9633], ["Ga", 0.9326, 0.4615, 0.1001], ["O", 0.0874, 0.4964, 0.378], ["O", 0.7505, 0.8885, 0.0582], ["Ga", 0.852, 0.1986, 0.6304], ["O", 0.7061, 0.7258, 0.8454], ["Ga", 0.1468, 0.8507, 0.7516], ["O", 0.0401, 0.5233, 0.6465], ["Ga", 0.1419, 0.4992, 0.2214], ["Ga", 0.53, 0.1206, 0.2577], ["Ga", 0.4455, 0.2628, 0.923], ["Ga", 0.7612, 0.1876, 0.3478], ["O", 0.4752, 0.3995, 0.3895], ["O", 0.8578, 0.5396, 0.4881], ["O", 0.0172, 0.9922, 0.4308], ["O", 0.344, 0.9019, 0.9248], ["O", 0.9494, 0.7762, 0.4476], ["Ga", 0.8404, 0.0996, 0.8706], ["Ta", 0.4483, 0.8921, 0.7841], ["O", 0.8654, 0.9291, 0.8336], ["Ga", 0.8346, 0.6508, 0.7964], ["Ga", 0.6196, 0.5623, 0.1943], ["O", 0.3881, 0.129, 0.9872]]}, "structure_after_r2scan": {"lattice_angstrom": [[11.806, -0.018, -0.002], [-0.018, 11.653, -0.193], [-0.002, -0.193, 11.219]], "sites_fractional": [["Ga", 0.7142, 0.8752, 0.9021], ["O", 0.1247, 0.9526, 0.8691], ["Ga", 0.1772, 0.4449, 0.6719], ["O", 0.8479, 0.5691, 0.1792], ["O", 0.5916, 0.9816, 0.1962], ["O", 0.3554, 0.8079, 0.1736], ["O", 0.641, 0.4212, 0.123], ["Ga", 0.4767, 0.7586, 0.508], ["O", 0.079, 0.3642, 0.8134], ["Ga", 0.8176, 0.7396, 0.1255], ["O", 0.8196, 0.9482, 0.5558], ["Ta", 0.7064, 0.2881, 0.0562], ["O", 0.2559, 0.465, 0.5242], ["O", 0.9131, 0.7401, 0.9912], ["Ga", 0.5449, 0.5298, 0.454], ["O", 0.7746, 0.141, 0.7376], ["O", 0.1341, 0.7725, 0.0507], ["O", 0.7707, 0.1178, 0.0071], ["O", 0.2199, 0.1553, 0.8225], ["O", 0.4865, 0.7464, 0.7813], ["O", 0.3876, 0.3925, 0.0306], ["O", 0.0728, 0.5391, 0.0639], ["O", 0.4911, 0.7899, 0.3439], ["O", 0.9254, 0.5488, 0.8775], ["O", 0.3386, 0.6368, 0.9813], ["Ga", 0.2234, 0.5989, 0.4395], ["Ga", 0.29, 0.7799, 0.0266], ["O", 0.238, 0.0869, 0.5649], ["Ga", 0.5947, 0.6343, 0.7453], ["Ga", 0.0483, 0.8543, 0.168], ["Ga", 0.2994, 0.91, 0.2923], ["O", 0.3885, 0.6345, 0.4395], ["Ga", 0.3266, 0.9577, 0.5822], ["O", 0.0092, 0.1547, 0.6516], ["O", 0.5164, 0.528, 0.8359], ["O", 0.0288, 0.3782, 0.1869], ["Ga", 0.0797, 0.2088, 0.7913], ["Ga", 0.9082, 0.8775, 0.6612], ["O", 0.6589, 0.7119, 0.1483], ["O", 0.8554, 0.3581, 0.6687], ["O", 0.1834, 0.0999, 0.0818], ["Ga", 0.248, 0.041, 0.9282], ["Ga", 0.0889, 0.1158, 0.5113], ["O", 0.4419, 0.2393, 0.1958], ["Ga", 0.4085, 0.4001, 0.2156], ["O", 0.4765, 0.8921, 0.5974], ["O", 0.0612, 0.8978, 0.6305], ["O", 0.6014, 0.1694, 0.3994], ["Ga", 0.0253, 0.1174, 0.0722], ["O", 0.7224, 0.828, 0.365], ["Ga", 0.1031, 0.8514, 0.4581], ["O", 0.6312, 0.4092, 0.5318], ["O", 0.1334, 0.7005, 0.5214], ["O", 0.9878, 0.1521, 0.9138], ["Ga", 0.7667, 0.4614, 0.591], ["Ga", 0.9716, 0.2805, 0.3003], ["Ga", 0.9811, 0.6393, 0.5445], ["Ga", 0.5349, 0.2947, 0.4723], ["Ga", 0.3193, 0.1462, 0.1481], ["Ga", 0.3833, 0.677, 0.2691], ["O", 0.5894, 0.9494, 0.8521], ["O", 0.2941, 0.8489, 0.698], ["Ga", 0.1856, 0.3705, 0.4114], ["Ga", 0.9578, 0.4392, 0.7611], ["Ga", 0.9953, 0.8749, 0.9259], ["O", 0.8931, 0.72, 0.6698], ["O", 0.2676, 0.516, 0.7821], ["O", 0.9892, 0.962, 0.0667], ["O", 0.1465, 0.8763, 0.2863], ["O", 0.3949, 0.0529, 0.7289], ["O", 0.7306, 0.5509, 0.7209], ["O", 0.7987, 0.0327, 0.2968], ["O", 0.3674, 0.0498, 0.2677], ["O", 0.0649, 0.7414, 0.8287], ["O", 0.9114, 0.8171, 0.2331], ["O", 0.8578, 0.2006, 0.4639], ["O", 0.4334, 0.2383, 0.5706], ["O", 0.6762, 0.1893, 0.1914], ["O", 0.2802, 0.8726, 0.4499], ["Ga", 0.8101, 0.506, 0.3286], ["O", 0.0923, 0.2441, 0.4067], ["Ta", 0.8566, 0.906, 0.3967], ["Ga", 0.7431, 0.028, 0.1394], ["Ga", 0.6101, 0.8357, 0.2544], ["O", 0.6602, 0.558, 0.3415], ["O", 0.8412, 0.3567, 0.0051], ["Ta", 0.3765, 0.5022, 0.8976], ["Ta", 0.3297, 0.2047, 0.6878], ["O", 0.3898, 0.313, 0.808], ["O", 0.4597, 0.556, 0.1955], ["O", 0.5977, 0.2619, 0.942], ["O", 0.2034, 0.2896, 0.6381], ["O", 0.2552, 0.3801, 0.2554], ["O", 0.8226, 0.3471, 0.3019], ["O", 0.2346, 0.6224, 0.2703], ["O", 0.5664, 0.6446, 0.5745], ["O", 0.9429, 0.1636, 0.1957], ["Ga", 0.0456, 0.6502, 0.9587], ["Ga", 0.9338, 0.4578, 0.0869], ["O", 0.0914, 0.4985, 0.3777], ["O", 0.7548, 0.8866, 0.0585], ["Ga", 0.8586, 0.1994, 0.6229], ["O", 0.7047, 0.7275, 0.8481], ["Ga", 0.1522, 0.8421, 0.7467], ["O", 0.0385, 0.5198, 0.6454], ["Ga", 0.1403, 0.497, 0.2147], ["Ga", 0.5265, 0.1156, 0.2599], ["Ga", 0.4442, 0.2579, 0.9497], ["Ga", 0.7551, 0.1899, 0.3451], ["O", 0.4721, 0.4042, 0.3752], ["O", 0.8581, 0.5406, 0.4829], ["O", 0.0197, 0.9949, 0.429], ["O", 0.3427, 0.8991, 0.9293], ["O", 0.9505, 0.7778, 0.4508], ["Ga", 0.846, 0.0978, 0.8658], ["Ta", 0.4508, 0.8974, 0.7877], ["O", 0.8664, 0.9279, 0.8295], ["Ga", 0.833, 0.651, 0.8013], ["Ga", 0.6157, 0.5647, 0.1839], ["O", 0.3817, 0.1226, 0.9952]]}, "run_times": ["r²SCAN and HSE06 on the channel's crystal in our DFT code (8 atoms): 8 s on 16 vCPUs (Intel Xeon).", "melt, quench and vibrations of the glass with PET-MAD, 6 runs (120 atoms): 2,611 to 5,065 s each on 4 vCPUs (AMD EPYC).", "r²SCAN relaxation of the glass in our DFT code, 6 runs (120 atoms): 136 to 478 s each on 16 vCPUs (AMD EPYC, Intel Xeon).", "levels of the glass in our DFT code, once with HSE06 and twice with dielectric-dependent PBE0, 6 runs (120 atoms): 366 to 683 s each on 16 vCPUs (AMD EPYC).", "melt and quench of the insulator on the channel with PET-MAD, 10 runs (289 atoms): 728 to 1,948 s each on 16 vCPUs (AMD EPYC, Intel Xeon).", "r²SCAN relaxation of the stack in our DFT code, 10 runs (385 atoms): 192 to 525 s each on 16 vCPUs (AMD EPYC, Intel Xeon)."]}